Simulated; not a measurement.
{"formula": "MoO3", "space_group": "Pc", "property": "electric field gradients and quadrupole couplings", "method": {"name": "r²SCAN+rVV10", "program": "dft", "known_error": "In our tests on 74 crystals, 83 quadrupole couplings of various elements lay typically 10% from the measured ones, and within 25% four times in five, though small ones can be far off."}, "notes": ["The gradients are for atoms at rest. Vzz is the tensor's principal value of largest size. A coupling is the size of eQVzz/h, for the isotope's tabulated quadrupole moment Q (Stone, IAEA, INDC(NDS)-0833, 2021). A site's number counts its element's sites in the structure's order.", "The remaining notes are on the crystal's structure and ground state.", "The gap in r²SCAN+rVV10 is typically 20 to 30% too narrow, by our tests."], "caution": "The crystal's structure or ground state is in some doubt; see the notes after the results.", "values": {"sites": {"Mo1": {"Vzz_1e21_V_per_m2": 13.2, "asymmetry": 0.13, "isotope": "95Mo", "quadrupole_coupling_size_MHz": 7.03, "highest_NQR_line_MHz": 2.1}, "Mo2": {"Vzz_1e21_V_per_m2": 18.6, "asymmetry": 0.16, "isotope": "95Mo", "quadrupole_coupling_size_MHz": 9.9, "highest_NQR_line_MHz": 2.96}, "O1": {"Vzz_1e21_V_per_m2": 0.74, "asymmetry": 0.65, "Vzz_axis": "at 77° to its shortest bond (to Mo)", "isotope": "17O", "quadrupole_coupling_size_MHz": 0.455, "highest_NQR_line_MHz": 0.128}, "O2": {"Vzz_1e21_V_per_m2": 4.71, "asymmetry": 0.33, "Vzz_axis": "at 35° to its shortest bond (to Mo)", "isotope": "17O", "quadrupole_coupling_size_MHz": 2.92, "highest_NQR_line_MHz": 0.856}, "O3": {"Vzz_1e21_V_per_m2": 4.43, "asymmetry": 0.08, "Vzz_axis": "towards a neighbouring Mo", "isotope": "17O", "quadrupole_coupling_size_MHz": 2.74, "highest_NQR_line_MHz": 0.822}, "O4": {"Vzz_1e21_V_per_m2": 1.74, "asymmetry": 0.38, "Vzz_axis": "at 27° to its shortest bond (to Mo)", "isotope": "17O", "quadrupole_coupling_size_MHz": 1.08, "highest_NQR_line_MHz": 0.315}, "O5": {"Vzz_1e21_V_per_m2": 4.46, "asymmetry": 0.57, "Vzz_axis": "at 34° to its shortest bond (to Mo)", "isotope": "17O", "quadrupole_coupling_size_MHz": 2.76, "highest_NQR_line_MHz": 0.783}, "O6": {"Vzz_1e21_V_per_m2": 4.55, "asymmetry": 0.21, "Vzz_axis": "at 23° to its shortest bond (to Mo)", "isotope": "17O", "quadrupole_coupling_size_MHz": 2.81, "highest_NQR_line_MHz": 0.837}}}, "structure": {"cell": {"a": 8.181, "b": 4.887, "c": 5.328, "beta": 108.12}, "sites": [["Mo", "2a", 0, 0.2286, 0], ["Mo", "2a", 0.5009, 0.2693, 0.7111], ["O", "2a", 0.1972, 0.0832, 0.0931], ["O", "2a", 0.3978, 0.507, 0.939], ["O", "2a", 0.5168, 0.0232, 1.016], ["O", "2a", 0.7051, 0.3889, 0.8134], ["O", "2a", 0.8939, 0.0226, 0.1845], ["O", "2a", 1.023, 0.4658, 0.7001]], "relaxed_in": "r²SCAN+rVV10", "starting_structure": "a calculated one from the Materials Project"}, "ground_state": {"method": "r²SCAN+rVV10", "program": "dft", "energy_above_hull_meV_per_atom": 81, "magnetic_order": "none"}, "notes_on_the_results": {"notes": ["By Löwdin's projections, O2's p orbital along the axis of Vzz holds 1.53 electrons, and the two across it 1.63 each on average; O5's p orbital along the axis of Vzz holds 1.53 electrons, and the two across it 1.64 each on average; O6's p orbital along the axis of Vzz holds 1.54 electrons, and the two across it 1.65 each on average. These counts move charge from anions to cations, so they compare only between sites with like neighbours, and to about 0.03 electron. In our tests an imbalance of under 0.2 electron followed the gradient poorly.", "The remaining notes are on the crystal's structure and ground state.", "The crystal's relaxation moved far from the starting structure.", "Started from a learned potential's guess instead, DFT relaxes the crystal into another form, with space group Pc and 12.95 Å³ per atom, which is 64 meV per atom lower.", "The crystal lies 81 meV per atom above another structure of this formula, in space group P2_1/c.", "Another structure of this formula, a measured one (COD 9014987) in space group Pnma, lies 57 meV per atom below the crystal."]}, "run_times": {"this_property": ["r²SCAN+rVV10 single point with electric field gradients (16 atoms, 192 k-points): 14 s on 16 vCPUs (AMD EPYC).", "r²SCAN+rVV10 single point (16 atoms, 192 k-points): 19 s on 16 vCPUs (AMD EPYC).", "Together these used 8.8 vCPU-minutes."]}}